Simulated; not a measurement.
{"formula": "La3NiAl2O9", "space_group": "P-3m1", "property": "optical response and colour of a metal", "method": {"name": "r²SCAN+U (U = 2.4 eV on Ni)", "program": "dft", "known_error": "In our tests on 21 metals, its reflectance near 633 nm missed the measured one by 4 percentage points in the median, but by 19 to 28 in copper, TiN and AuAl₂, and in an earlier test by 38 in VN."}, "notes": ["The spectrum is that of independent particles, without local fields or spin–orbit coupling. The free electrons' damping isn't calculated, but taken as 0.1 eV. The transitions between bands are smeared by 0.1 eV, and their lifetimes, which would smooth peaks and dips, are left out.", "A reflectance is a flat surface's at normal incidence, and the colour is that of its mirror reflection in daylight. They and ε are means over polarisations. The film is free-standing and has that mean ε, and the sunlight is AM1.5G. The sphere is far smaller than the wavelength, and a value for a range is a mean over photon energy. The dip is the lowest clear local minimum from 390 to 750 nm, and its place is only rough.", "These are the figures of the magnetic order that is given, and can change much with that order. The plasma energy and colour can be far off if the moments are false. r²SCAN+U misplaces the f levels of La, so the transitions from or to them are unreliable.", "The lowest plasmon is taken as the first energy at which ε₁ rises through zero with an ε₂ under 2, or under 5 if that zero is sharp. The strongest peak of energy loss can lie far higher.", "The remaining notes are on the crystal's structure and ground state.", "r²SCAN+U can choose the wrong magnetic order, or give one to a crystal that really has none."], "caution": "The crystal's structure or ground state is in some doubt; see the notes after the results.", "values": {"unscreened_plasma_energy_of_free_electrons_eV": 1.12, "least_unscreened_plasma_energy_over_polarisations_eV": 0.42, "polarisation_of_plasmon_and_onset": "across c", "lowest_plasmon_eV": 0.84, "interband_onset_eV": null, "width_of_clear_window_above_plasmon_eV": 0.17, "reflectance_percent": {"450 nm": 12, "550 nm": 9, "633 nm": 10, "650 nm": 9}, "permittivity_at_633_nm": {"ε1": 3.3, "ε2": 1.1}, "dip_in_reflectance": {"wavelength_nm": 690, "reflectance_percent": 8}, "interband_ε2": {"0.5 eV": 9.2, "0.75 eV": 0.46, "1 eV": 0.69, "1.25 eV": 4.1, "1.5 eV": 3.6, "2 eV": 1.2, "3 eV": 0.23, "5 eV": 1.5}, "colour_CIELAB": {"L*": 37, "a*": 4, "b*": -6, "C*": 7}, "sunlight_absorbed_by_an_opaque_piece_percent": 82, "daylight_through_a_10_nm_film_percent": 90, "width_of_hyperbolic_range_eV": 0.31, "absorption_of_a_small_sphere_in_water_um2_per_um3": {"400 to 700 nm": 3.1, "700 to 1350 nm": 7.5}, "mean_interband_ε2_from_800_to_2500_nm": 2.6}, "structure": {"cell": {"a": 5.375, "c": 6.609}, "sites": [["La", "1a", 0, 0, 0], ["La", "2d", "1/3", "2/3", 0.3409], ["Ni", "1b", 0, 0, 0.5], ["Al", "2d", "1/3", "2/3", 0.8415], ["O", "3e", 0.5, 0, 0], ["O", "6i", 0.1702, 0.8298, 0.6694]], "relaxed_in": "r²SCAN+U (U = 2.4 eV on Ni)", "starting_structure": "a calculated one from the Alexandria database"}, "ground_state": {"method": "r²SCAN+U", "program": "dft", "energy_above_hull_meV_per_atom": 43, "magnetic_order": "ferromagnetic", "kind_of_order_is_decided_in_this_method": false}, "notes_on_the_results": {"notes": ["The free electrons' plasma energy is 1.12 eV (1.3 across c and 0.4 along c). The plasmon is given for light polarised across c, where the crystal conducts best. That polarisation's ε₁ first rises through zero at 0.23 eV, but with an ε₂ of 34 that is too damped to count as a plasmon. The lowest zero that is sharp, or has little loss, is the plasmon at 0.84 eV. By axis, the lowest plasmons are: 0.84 eV (a zero at 0.23 eV is too damped) across c and none under 8 eV (a zero at 0.11 eV is too damped) along c.", "Up to 8 eV, the mean ε₂ of the transitions between bands has local peaks of 4.2 at 1.4 eV, 0.75 at 3.4 eV and 5.1 at 6.0 eV. For light polarised across c, the ε₂ of the transitions between bands is already over 1 at 0.3 eV, the lowest energy that is looked at, so no onset is given. But it falls under 1 higher up. Counting only energies below 5 eV, it stays there longest from 2.19 eV, and that stretch ends at 4.24 eV. It stays under 1 from the plasmon up to 1.01 eV, which is a clear window of 0.17 eV.", "Between 0.5 and 5 eV, a small sphere of it in water absorbs with its most prominent peak at 0.73 eV, where its cross-section for each volume is 39 μm² per μm³ and ε is −3.4 + 1.3i for the polarisation that absorbs most. The sphere's plasmon needs ε₁ near −3.5 and a small ε₂.", "From 0.50 eV to 0.81 eV the crystal is hyperbolic: ε₁ is negative for one polarisation and positive for another, and in both larger in size than ε₂. The loss matters least at 0.72 eV, where ε is −3.7 + 1.4i across c and 6.0 + 0.08i along c. Its lower end is set by the negative ε₁, and just beyond it ε is −16 + 16i across c. Its upper end is set by the negative ε₁, and just beyond it ε is −0.43 + 0.61i across c.", "The remaining notes are on the crystal's structure and ground state.", "The magnetic order is undecided, since the lowest states are too close to rank with confidence.", "The Ni ions lie on a symmetry axis and, by a rough count from the net moment, may have their d level partly filled, and no run started from a Jahn–Teller distortion that alternates from ion to ion. So r²SCAN+U could have missed a gap that needs such a distortion, or an order of the orbitals or charges.", "The ground state's Fermi level lies about 0.3 eV below a gap of about 2.4 eV, with 1 hole between them for every 15 atoms.", "The crystal comes out as a metal with its U, which suits insulators: a U favours moments, and an order of charges or orbitals that would open a gap can be missed."]}, "run_times": {"this_property": ["r²SCAN+U single point with independent-particle optics (15 atoms, 486 k-points, 153 bands, k·p interpolation between the k-points, spin-polarised): 35 s on 16 vCPUs (AMD EPYC)."]}}